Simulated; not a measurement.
{"formula": "Cu2BeGeS4", "space_group": "I-42m", "property": "vacancy", "of": {"defect": "Be vacancy", "ends_as": "Cu on Be's site beside a vacancy of Cu", "charge": 0}, "method": {"name": "r²SCAN supercell, relaxed in a fixed cell", "program": "dft", "known_error": "In 25 pure metals the vacancy's energy was 0.3 eV from the measured one on average and up to 1.1 eV off, and five vacancies other than O's in compounds with a gap were 0.2 to 1.1 eV too low; no alloy or metallic compound was checked, and of magnetic compounds only two oxides, whose O vacancies were 0.3 and 0.9 eV too high."}, "notes": ["It is in a supercell of 64 atoms that repeats every 10.1 Å.", "In the compound the chemical potential of Be is at most its element's, and wherever it is lower, the vacancy costs less by as much.", "This functional tends to spread holes that may really be localised, with a distortion and a deep level, and no starting structure was made to localise a single one.", "Only the neutral defect was calculated, though in a crystal with a gap a charged one may cost less.", "The remaining notes are on the crystal's structure and ground state.", "r²SCAN puts Cu's and Ag's filled d levels too high, so such a compound's gap is typically 0.6 to 1.1 eV too narrow, and can close."], "caution": "Some of these results are doubtful; see the notes after them.", "structure": {"cell": {"a": 5.072, "c": 10.663}, "sites": [["Cu", "4d", 0, 0.5, 0.25], ["Be", "2a", 0, 0, 0], ["Ge", "2b", 0, 0, 0.5], ["S", "8i", 0.2398, 0.2398, 0.1198]], "relaxed_in": "r²SCAN", "starting_structure": "a calculated one, made by putting other elements into a structure from the Materials Project or the Crystallography Open Database and relaxing it with the learned potential PET-OMat"}, "values": {"formation_energy_with_its_atom_put_in_its_element_eV": 1.93, "the_same_with_no_atom_moved_eV": 2.58, "element_as": "hcp Be (space group P6_3/mmc)", "change_of_net_moment_muB": 0.0}, "ground_state": {"method": "r²SCAN", "program": "dft", "energy_above_hull_meV_per_atom": 26, "magnetic_order": "none"}, "notes_on_the_results": {"notes": ["Relaxing moves the nearest atoms: 4 S by 0.09 to 0.20 Å outwards. One Cu atom moves into the empty site and leaves its own, so the defect is an antisite beside a vacancy of Cu. The distances that shorten by 0.4 Å or more, to under 3.6 Å, are 1 Cu–S from 5.58 to 2.28 Å, 1 Cu–S from 4.18 to 2.28 Å and 1 Cu–S from 4.33 to 2.28 Å.", "The crystal's gap in r²SCAN is 0.69 eV, and the vacancy leaves 2.0 holes in the valence band or near it. Electrons or holes crowd the band of so small a cell, and an estimate of that, 0.18 eV, has been taken off the energy. Even so, the vacancy's energy can lie 0.5 eV from a lone one's.", "A learned potential (PET-OMat) gave DFT its first guess, and found no other low minimum by pushing the atoms around this vacancy. Two further starting structures for DFT had a new bond between two of the vacancy's anions. Those gave no clearly lower form. The potential also relaxed nearby atoms of other elements into the empty site. Only its lowest result was a further starting structure for DFT, with one Cu moved in from 3.7 Å away. That led to the lowest form. No run began with a new bond between the anions around the site that the Cu left, which might lower the form with the moved Cu. A form with the site still empty could persist behind a barrier, which wasn't calculated. Such a search can miss a still lower form. Also relaxed: the same site from its first guess, 0.33 eV higher (its largest move is Ge's 0.08 Å)."]}, "run_times": {"this_property": ["The learned potential PET-OMat, relaxations of a supercell with a vacancy (63 atoms, 1 defect position): 23 s on 16 vCPUs (Intel Xeon).", "r²SCAN relaxation in a fixed cell, 3 runs (63 atoms, 16 k-points): from 17 s (4 steps) to 60 s (8 steps) on 16 vCPUs, summing to 1.9 min.", "r²SCAN single point, 8 runs (63 atoms): from 23 s (36 k-points) to 86 s (16 k-points, spin-polarised) on 16 vCPUs, summing to 6.0 min.", "r²SCAN single point (8 atoms, 128 k-points): 8 s on 4 vCPUs (AMD EPYC).", "r²SCAN relaxation in a fixed cell, 2 runs (16 k-points): 51 s (63 atoms, 4 steps) and 84 s (64 atoms, 5 steps) on 16 vCPUs (Intel Xeon).", "r²SCAN single point, 5 runs (63 atoms): from 4.0 min to 14 min (both of those: 16 k-points, spin-polarised) on 4 vCPUs (Intel Xeon), summing to 39 min.", "Together these used 5.4 vCPU-hours.", "Its runs, timed or not, include those on the perfect crystal, but not any shared ones behind its element's energy.", "Besides those, the learned potential PET-OMat, relaxations with an atom of another element moved into the empty site: 7 min on 16 vCPUs (AMD EPYC), for 64 vacancies at once."]}}